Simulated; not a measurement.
{"formula": "Sr3MnSi2O8", "space_group": "P-3m1", "property": "relaxed structure and formation energy", "method": {"name": "r²SCAN+U (U = 1.7 eV on Mn)", "program": "dft", "known_error": "On oxides and halides with a U in our tests, it missed measured formation enthalpies by 0.03 eV per atom and volumes by 1% on average. Its competing phases and elements may have used one too. Put on one zero, their energies agreed within 0.13 meV per atom in nine of ten, but about one magnetic run in fifty ended in another state."}, "notes": ["A learned potential took the relaxation's first steps, and DFT finished it. No distortion of lower symmetry was looked for, except any that an order of spins or orbitals brings, so the crystal may be unstable against one.", "The hull is built from a list of measured and predicted phases of these elements, in the same method. Most of those were relaxed by a learned potential and then loosely by DFT, which in a few left the potential's cell as it was.", "The energies of the metals with a U, and of O₂, F₂ and Cl₂, each have a shift that is fitted to measured formation enthalpies.", "A label such as Sr1 counts that element's sites, in the structure's order.", "The formation energy is relative to fcc Sr (ferromagnetic in r²SCAN, unlike the real metal; the moments lower that metal by about 8 meV per Sr atom), Mn's fitted energy, diamond Si and O₂'s fitted energy.", "Our list of phases has no other structure of this formula, so none was compared.", "Its gap is called direct or indirect in the zone of the magnetic cell, which is twice as large as the crystal's primitive cell and folds its bands.", "In our tests on oxides of divalent Mn or Ni, the gap in r²SCAN with a U was mostly too narrow, by up to 1.8 eV.", "r²SCAN+U can choose the wrong magnetic order, or give one to a crystal that really has none."], "values": {"formation_energy_eV_per_atom": -3.164, "energy_above_hull_meV_per_atom": 15, "band_gap_eV": 4.1, "gap_is_direct": true, "least_direct_gap_eV": 4.1, "density_g_per_cm3": 4.52, "volume_Å3_per_atom": 13.17, "magnetic_order": "antiferromagnetic", "kind_of_order_is_decided_in_this_method": true, "net_moment_μB_per_formula_unit": 0.0, "dimensions_of_bonding": 3, "is_polar": false, "nearest_neighbours_Å": {"Si–O": 1.59, "Mn–O": 2.15, "Sr–O": 2.3}, "neighbours": {"Sr1": "12 O (6 at 2.72 and 6 at 3.19 Å)", "Sr2": "10 O (1 at 2.30, 6 at 2.77 and 3 at 2.88 Å)", "Mn": "6 O at 2.15 Å [MnO₆ octahedron, angles 85 to 95°]", "Si": "4 O (1 at 1.59 and 3 at 1.64 Å) [SiO₄ tetrahedron, angles 106 to 113°]", "O1": "1 Si at 1.59 Å and 4 Sr (1 at 2.30 and 3 at 3.19 Å)", "O2": "1 Si at 1.64 Å, 1 Mn at 2.15 Å (Si–O–Mn 164°) and 4 Sr (1 at 2.72, 2 at 2.77 and 1 at 2.88 Å)"}, "shortest_distances_of_other_pairs_Å": {"Sr–Si": 3.09, "Sr–Mn": 3.37, "Mn–Si": 3.76, "Sr–Sr": 3.87}, "lowest_mixture_of_other_formulas": [{"formula": "Sr2SiO4", "space_group": "P2_1/c", "share_of_atoms": 0.5, "formation_energy_eV_per_atom": -3.381, "structure_is_from": "the Materials Project"}, {"formula": "Sr2MnSi2O7", "space_group": "P-42_1m", "share_of_atoms": 0.429, "formation_energy_eV_per_atom": -3.144, "structure_is_from": "the Materials Project"}, {"formula": "MnO", "space_group": "Fm-3m", "share_of_atoms": 0.071, "formation_energy_eV_per_atom": -1.97, "structure_is_from": "the Materials Project"}], "energy_above_that_mixture_meV_per_atom": 15}, "structure": {"cell": {"a": 5.519, "c": 6.988}, "sites": [["Sr", "1a", 0, 0, 0], ["Sr", "2d", "1/3", "2/3", 0.3425], ["Mn", "1b", 0, 0, 0.5], ["Si", "2d", "1/3", "2/3", 0.7852], ["O", "2d", "1/3", "2/3", 0.0131], ["O", "6i", 0.1754, 0.8246, 0.6928]], "relaxed_in": "r²SCAN+U (U = 1.7 eV on Mn)", "before_relaxation": {"source": "a calculated one from the Alexandria database", "space_group": "P-3m1", "cell": {"a": 5.587, "c": 7.057}, "sites": [["Sr", "1a", 0, 0, 0], ["Sr", "2d", "1/3", "2/3", 0.3399], ["Mn", "1b", 0, 0, 0.5], ["Si", "2d", "1/3", "2/3", 0.7843], ["O", "2d", "1/3", "2/3", 0.0121], ["O", "6i", 0.1754, 0.8246, 0.6927]]}}, "notes_on_the_results": {"notes": ["Through its 12 O, Sr1 shares faces with 6 Sr and 2 Mn, edges with 6 Sr and 6 Si, and corners with 6 Sr. Through its 10 O, Sr2 shares faces with 6 Sr, 3 Mn and 1 Si, edges with 3 Si, and corners with 9 Sr and 1 Si. Through its 6 O, Mn shares faces with 8 Sr, and corners with 6 Si. Through its 4 O, Si shares a face with 1 Sr, edges with 6 Sr, and corners with 1 Sr and 3 Mn.", "Occupations of the d shells' natural orbitals, out of 1 for each spin, with U = 1.7 eV on Mn: Mn, majority 1.00 × 3, 0.99 × 2 and minority 0.09 × 2, 0.04, 0.03 × 2."]}, "run_times": {"relaxation_and_ground_state": ["The learned potential PET-OMat, first guess at the structure, which DFT may not use (14 atoms): 12 s on 4 vCPUs (AMD EPYC).", "r²SCAN+U single point, 3 runs (spin-polarised): from 10 s (14 atoms, 4×4×4 k-mesh, light settings) to 14 s (28 atoms, 32 k-points, light settings) on 4 vCPUs (AMD EPYC), summing to 37 s.", "r²SCAN+U single point, 4 runs (spin-polarised): from 8 s (28 atoms, 32 k-points, light settings) to 28 s (28 atoms, 144 k-points) on 16 vCPUs (AMD EPYC), summing to 58 s.", "r²SCAN+U relaxation (14 atoms, 4×4×4 k-mesh, spin-polarised, 7 steps): 10 s on 16 vCPUs (AMD EPYC).", "r²SCAN+U single point with band energies, 2 runs (28 atoms, 144 k-points, spin-polarised): 31 s (bands at 20 k-points) and 45 s (bands at 68 k-points) on 16 vCPUs (AMD EPYC).", "Together these used 42 vCPU-minutes."]}}